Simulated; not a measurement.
{"stack_from_the_bottom_up": "Rh(111) | about 3 C atoms per nm² | Rh(111)", "subject": "The electrical resistance and the adhesion of a join that holds foreign atoms, such as an etch, a precursor or the air leaves, as at the floor of a via in a chip's wiring.", "series": ["Conductors on both sides of about 3 C atoms per nm² (what changes is the conductor)", "C between two crystals of Rh(111) (what changes is its amount)", "About 3 foreign atoms per nm² between two crystals of Rh(111) (what changes is their element)"], "method": {"structure": "Plane-wave PAW r²SCAN in our DFT code, at 0 K, with a smooth cutoff centred on 450 eV and no spin–orbit coupling. The slab has 92 atoms and 56 Å², with vacuum beyond it and a dipole correction. Its crystals share one plane lattice, at which each bulk was relaxed along the normal. Each lead's outer planes keep that bulk's spacing, and the upper ones move as one block. The rest was relaxed with 16 k-points in the plane and 0.2 eV of Gaussian smearing, without spin.", "search": "The learned potentials PET-MAD-XS and PET-MAD proposed forms, in 720 relaxations and short anneals. Those varied each crystal's translation and twin, the foreign atoms' places, and the number of each lead's atoms at its face (by whole formula units), which come from or go to its bulk. 4 of 4 independent searches ended within 0.01 J/m² of PET-MAD's lowest. r²SCAN relaxed 13 forms, and the lowest that kept both leads' crystals whole is given. The faces, their orientation and the repeat were chosen, and the foreign atoms were kept at the join and from forming a gas's molecules, so their loss wasn't tried.", "resistance": "Landauer transmission at zero bias between two semi-infinite perfect crystals, from plane-wave PAW DFT in our DFT code, in r²SCAN, PBEsol and LAK (the meta-GGA of Lebeda, Aschebrock and Kümmel), all on one structure. The junction's potential comes from a slab of 182 atoms, with about 15 Å or more of each crystal, k-points that span 38 Å or more, a Gaussian smearing of 0.1 eV and no search for lower electronic states. Each crystal's potential comes from a bulk run of its own. The plane waves fade out smoothly around 450 eV in r²SCAN, 390 eV in PBEsol and 570 eV in LAK. The conductance per area, G, is averaged over the electrons' energies at 300 K, with the atoms at rest, and is summed over 100 inequivalent k-points in r²SCAN, on a fixed mesh of 14×14. With G₁ and G₂ the perfect crystals' ballistic conductances, the specific resistance is 1/G − (1/G₁ + 1/G₂)/2, a formula that takes the arriving electrons' directions to be randomised. 1 fΩ m² is 10⁻¹⁵ Ω m².", "adhesion": "The work of separation is the least that was found for a cut at the join, with the foreign atoms free to take any place on either face, so a fast crack may need more. The leads' atoms only relax after each such move, though that can rebuild a face. None comes from or goes to the bulk on parting, so the faces keep any vacancies of the join. The potentials relaxed 690 partings, and r²SCAN their best 6. Those came from two independent searches, whose works agreed within 0.01 J/m². They tried other places for the foreign atoms only in cuts that ran among them or within about a plane of the nearest, though then from any depth, and only relaxed the other cuts. Each half keeps the stack's plane lattice, and was shaken and relaxed by r²SCAN, with no other search for reconstructions. The energies are single points with 28 k-points and 0.15 eV of smearing, extrapolated to none, each with a search for lower electronic states, which tries other magnetic orders in r²SCAN only. PBEsol and RPBE use r²SCAN's structures, scaled evenly to their own mean volume of the two leads."}, "checks_and_errors": {"resistance": "This method missed its lab check. On sharp joins of 27 pairs of elemental metals, the main method differed from the resistances measured in cold, mostly sputtered multilayers by a factor of 1.8 on average, with 16 too high, and several off by over threefold. A magnet counted by a quarter of the sum of its two spins' resistances. Without the 4 pairs that mix most in those samples the mean factor was 1.6. Where two pairs' measurements differ by over 75%, it ordered them rightly 83% of the time. Through a layer of h-BN it was many orders of magnitude under the one measurement, whose transferred sheet may not have been in clean contact. We found no usable measurement for a conducting liner, a residue or a compound's join. As a second code, SIESTA with TBtrans repeated 88 of our smaller junctions in PBEsol, on the same structures and by the same formula. Of those, 53 had a liner or residue, and 81 were drawn at random. It gave no result on 2 more. It hadn't finished 2 more. Our DFT code's whole resistance differed from SIESTA's by a median 1.9%, and by at most 17%.", "adhesion": "Works of adhesion missed our lab check, on 12 similar pairs, nearly all with Cu. Clean cells at 0 K differed from the measurements, most of which were made hot, by 99% of their size on average (10 too high).", "our_tests_of_these_stacks": "In 12 stacks, longer leads with refined k-points moved the resistance by under 4%, but by 9% through graphene. In eight, denser k-points moved the work by under 1%. The structure is far less sure. Nearly tied forms have differed twofold in resistance. In ten such joins a repeat of 1.6 to 2 times the area, with nearly the same amount, changed the resistance by a median 11% and by up to 33%. It changed the work by a median 11% and by up to 43%, except that the weakest join's doubled. Those changes include any misses of the searches. In 12 drawn at random, a search of twice the effort from another seed ended over 0.01 J/m² lower twice and higher twice, by up to 0.09 J/m² (about 4% of a typical work). ", "limits": "A join with foreign atoms is in the lowest form that was found with the conductors' faces free to rearrange, and not as a process would leave it. Leads of one conductor are aligned or twinned, so their clean join has no ordinary grain boundary and little or no resistance, whereas two conductors' has its own. The repeat is too small for wide islands. Semilocal functionals can make an oxide or a halide conduct too well."}, "layers_in_r²SCAN": {"lower Rh": {"crystal": "fcc", "surface_cells": 9, "principal_strains_in_the_plane_percent": [0.0, 0.0], "strain_along_the_normal_percent": 0.0}, "C": {"atoms": {"C": 2}, "atoms_per_nm2": 3.6, "range_of_their_heights_A": 2.25}, "upper Rh": {"crystal": "fcc", "surface_cells": 9, "principal_strains_in_the_plane_percent": [0.0, 0.0], "strain_along_the_normal_percent": 0.0, "least_angle_between_its_closest_rows_and_those_of_the_crystal_below_deg": 0, "orientation": "the lower lead's"}, "the_conductor's_atoms_at_the_join_beyond_two_perfect_faces": 0}, "resistance": {"by_method": {"r²SCAN": {"specific_resistance_fOhm_m2": 0.124, "conductance_per_fOhm_m2": 1.712, "perfect_crystal's_ballistic_conductance_per_fOhm_m2": 2.17, "percent_of_channels_reflected": 21.2, "change_in_the_resistance_on_every_other_k_point_percent": 5.4}, "PBEsol": {"specific_resistance_fOhm_m2": 0.123, "conductance_per_fOhm_m2": 1.712, "perfect_crystal's_ballistic_conductance_per_fOhm_m2": 2.17, "percent_of_channels_reflected": 21.0, "change_in_the_resistance_on_every_other_k_point_percent": 0.4}, "LAK": {"specific_resistance_fOhm_m2": 0.127, "conductance_per_fOhm_m2": 1.731, "perfect_crystal's_ballistic_conductance_per_fOhm_m2": 2.22, "percent_of_channels_reflected": 21.9, "change_in_the_resistance_on_every_other_k_point_percent": 5.0}}, "range_across_methods_as_percent_of_their_mean": 3.3, "what_it_adds_to_a_via_of_10_by_10_nm_in_r²SCAN_ohm": 1.24}, "adhesion": {"the weakest cut": {"work_of_separation_J_m2": {"r²SCAN": 4.09, "PBEsol": 4.55, "RPBE": 3.31}, "C_atoms_on_each_half": {"lower": 1, "upper": 1}, "outer_layers_of_each_relaxed_half_ending_at_its_face": {"lower": "9 Rh / 9 Rh / 1 C", "upper": "9 Rh / 9 Rh / 1 C"}, "work_functions_of_the_parted_faces_in_r²SCAN_eV": {"lower half": 5.32, "upper half": 5.32}}}, "other_low_forms": [{"r²SCAN_energy_over_the_given_form_J_m2": 0.059, "r²SCAN_specific_resistance_fOhm_m2": 0.148}, {"upper_lead's_orientation": "turned by 180° about the normal from the given form's", "r²SCAN_energy_over_the_given_form_J_m2": 0.118, "r²SCAN_specific_resistance_fOhm_m2": 0.175}], "with_copper_for_comparison": {"Cu(111) | about 3 C atoms per nm² | Cu(111)": {"specific_resistance_fOhm_m2": {"r²SCAN": 0.305, "PBEsol": 0.303, "LAK": 0.311}, "work_of_separation_J_m2": {"r²SCAN": 2.79, "PBEsol": 2.99, "RPBE": 1.94}}}, "bonds_and_charges_in_r²SCAN": {"C": {"its_atoms": {"C": {"atoms": 2, "mean_bader_charge_e": -0.59, "mean_hirshfeld_moment_muB": 0.0}}, "their_neighbours": {"C-Rh": {"shortest_A": 2.0, "within_2.62_A": {"for_each_atom": 6.0, "mean_A": 2.0}}}, "the_leads'_atoms_within_its_range_of_heights": {"Rh": {"atoms": 9, "mean_bader_charge_e": 0.06, "mean_hirshfeld_moment_muB": 0.03}}, "the_leads'_atoms_that_it_touches_beyond_that_range": {"Rh": {"atoms": 6, "mean_bader_charge_e": 0.1, "mean_hirshfeld_moment_muB": 0.03}}}, "the leads' deeper relaxed planes": {"lower Rh": {"Rh": {"atoms": 18, "mean_bader_charge_e": 0.0, "mean_hirshfeld_moment_muB": -0.06}}, "upper Rh": {"Rh": {"atoms": 15, "mean_bader_charge_e": 0.0, "mean_hirshfeld_moment_muB": 0.08}}}, "net_bader_charge_e_per_nm2": {"C": -2.1}}, "notes": ["From the bottom up, the repeat's layers of atoms around the C are 9 Rh / 9 Rh / 1 C / 9 Rh / 1 C / 9 Rh / 9 Rh, with 2.2, 1.2, 1.1, 1.1, 1.2 and 2.2 Å between their mean heights. The plane there that the fewest bonds between the leads' atoms cross has 93% as many as in the lower crystal, counting a bond as fading from 2.77 to 3.09 Å.", "r²SCAN found moments of up to 0.4 μB in the stack, 0.4 μB in the lower half and 0.6 μB in the upper half, counting the slab's far faces. The other methods' single points lost them, so those moments may be an artefact of r²SCAN."], "structure": {"about": "The relaxed slab. Its first 18 atoms and its next 18 are perfect crystal, which the lower and the upper lead continue.", "cell_A": [[8.0623, 0.0, 0.0], [-4.0312, 6.9822, 0.0], [0.0, 0.0, 33.0]], "atoms_A": [["Rh", 2.687, 3.103, 8.694], ["Rh", 1.344, 5.431, 8.694], ["Rh", 4.031, 0.776, 8.694], ["Rh", 5.375, 3.103, 8.694], ["Rh", 4.031, 5.431, 8.694], ["Rh", 6.719, 0.776, 8.694], ["Rh", 0.0, 3.103, 8.694], ["Rh", -1.344, 5.431, 8.694], ["Rh", 1.344, 0.776, 8.694], ["Rh", 1.344, 3.879, 6.5], ["Rh", 0.0, 6.206, 6.5], ["Rh", 2.687, 1.552, 6.5], ["Rh", 4.031, 3.879, 6.5], ["Rh", 2.687, 6.206, 6.5], ["Rh", 5.375, 1.552, 6.5], ["Rh", -1.344, 3.879, 6.5], ["Rh", -2.687, 6.206, 6.5], ["Rh", 0.0, 1.552, 6.5], ["Rh", 2.692, 4.652, 24.198], ["Rh", 5.379, -0.003, 24.198], ["Rh", 4.036, 2.325, 24.198], ["Rh", -2.683, 4.652, 24.198], ["Rh", 0.005, -0.003, 24.198], ["Rh", -1.339, 2.325, 24.198], ["Rh", 0.005, 4.652, 24.198], ["Rh", 2.692, -0.003, 24.198], ["Rh", 1.348, 2.325, 24.198], ["Rh", 4.036, 3.876, 26.392], ["Rh", 2.692, 6.204, 26.392], ["Rh", 5.379, 1.549, 26.392], ["Rh", -1.339, 3.876, 26.392], ["Rh", -2.683, 6.204, 26.392], ["Rh", 0.005, 1.549, 26.392], ["Rh", 1.348, 3.876, 26.392], ["Rh", 0.005, 6.204, 26.392], ["Rh", 2.692, 1.549, 26.392], ["Rh", 6.712, 0.782, 15.299], ["Rh", 5.397, 3.114, 15.272], ["Rh", 4.04, 5.427, 15.257], ["Rh", 1.284, 0.743, 15.232], ["Rh", -0.027, 3.119, 15.294], ["Rh", -1.342, 5.408, 15.271], ["Rh", 4.09, 0.743, 15.239], ["Rh", 2.687, 3.172, 15.232], ["Rh", 1.336, 5.435, 15.299], ["Rh", 5.378, 1.556, 13.072], ["Rh", 4.038, 3.874, 13.063], ["Rh", 2.685, 6.208, 13.081], ["Rh", -0.002, 1.559, 13.073], ["Rh", -1.341, 3.878, 13.07], ["Rh", -2.68, 6.204, 13.064], ["Rh", 2.687, 1.552, 13.035], ["Rh", 1.335, 3.878, 13.073], ["Rh", -0.002, 6.202, 13.071], ["Rh", 4.034, 2.328, 10.86], ["Rh", 2.687, 4.656, 10.867], ["Rh", 5.378, -0.002, 10.866], ["Rh", -1.344, 2.325, 10.868], ["Rh", -2.688, 4.655, 10.866], ["Rh", -0.002, -0.001, 10.868], ["Rh", 1.341, 2.329, 10.863], ["Rh", 0.001, 4.655, 10.868], ["Rh", 2.688, -0.004, 10.861], ["Rh", -0.023, 0.057, 17.494], ["Rh", 6.715, 2.317, 17.545], ["Rh", -2.622, 4.619, 17.471], ["Rh", -1.316, 6.926, 17.596], ["Rh", 1.283, 2.363, 17.618], ["Rh", 0.008, 4.664, 17.545], ["Rh", 5.377, 0.0, 17.545], ["Rh", 4.095, 2.334, 17.596], ["Rh", 2.628, 4.647, 17.494], ["Rh", 0.011, 6.199, 19.789], ["Rh", 2.683, 1.555, 19.832], ["Rh", 1.326, 3.866, 19.815], ["Rh", 2.633, 6.238, 19.85], ["Rh", 5.387, 1.547, 19.789], ["Rh", 4.037, 3.809, 19.854], ["Rh", -2.623, 6.238, 19.856], ["Rh", 0.002, 1.573, 19.815], ["Rh", -1.312, 3.862, 19.794], ["Rh", 1.346, 5.424, 22.027], ["Rh", 4.037, 0.772, 22.02], ["Rh", 2.686, 3.107, 22.033], ["Rh", 4.036, 5.429, 22.059], ["Rh", 6.725, 0.778, 22.028], ["Rh", 5.387, 3.103, 22.027], ["Rh", -1.337, 5.421, 22.027], ["Rh", 1.342, 0.777, 22.034], ["Rh", 0.002, 3.103, 22.03], ["C", 4.046, 5.422, 18.671], ["C", 2.677, 1.558, 16.418]]}, "run_times": ["r²SCAN relaxation of a bulk crystal, in our DFT code (1 atoms): 4 s on 8 vCPUs (AMD EPYC).", "r²SCAN relaxation of the bulk crystals on their common plane lattice, in our DFT code (1 atoms): 7 s on 8 vCPUs (AMD EPYC).", "search for the stack's forms with the learned potentials PET-MAD-XS and PET-MAD, 4 runs (92 atoms): 678 to 926 s each on 16 vCPUs (AMD EPYC, Intel Xeon).", "r²SCAN relaxation of the stack, in our DFT code, 10 runs (91 to 92 atoms): 14 to 22 s each on one H200.", "r²SCAN relaxation of the stack, in our DFT code, 3 runs (92 atoms): 218 to 245 s each on 16 vCPUs (AMD EPYC).", "r²SCAN single point of a strained bulk crystal, in our DFT code (1 atoms): 16 s on 8 vCPUs (AMD EPYC).", "r²SCAN single point, in our DFT code, 7 runs (37 to 92 atoms): 378 to 6,068 s each on 16 vCPUs (AMD EPYC, Intel Xeon, Intel Xeon 6975P-C).", "search for the weakest cut with the learned potentials PET-MAD-XS and PET-MAD, 2 runs (92 atoms): 131 to 133 s each on 16 vCPUs (AMD EPYC).", "r²SCAN relaxation of one of the parted halves, in our DFT code, 14 runs (36 to 56 atoms): 56 to 217 s each on 16 vCPUs (AMD EPYC, Intel Xeon).", "PBEsol relaxation of a bulk crystal, in our DFT code (1 atoms): 9 s on 8 vCPUs (AMD EPYC).", "PBEsol single point, in our DFT code, 2 runs (37 to 55 atoms): 101 to 188 s each on 16 vCPUs (AMD EPYC).", "RPBE relaxation of a bulk crystal, in our DFT code (1 atoms): 6 s on 8 vCPUs (AMD EPYC).", "RPBE single point, in our DFT code, 2 runs (37 to 55 atoms): 454 to 664 s each on 16 vCPUs (Intel Xeon, Intel Xeon 6975P-C).", "PBEsol single point, in our DFT code (92 atoms): 471 s on 32 vCPUs (Intel Xeon).", "RPBE single point, in our DFT code (92 atoms): 1,562 s on 32 vCPUs (Intel Xeon).", "r²SCAN transmission in our DFT code, 3 runs (182 atoms): 91 to 100 s each on one H100.", "PBEsol transmission in our DFT code (182 atoms): 88 s on one H100.", "LAK transmission in our DFT code (182 atoms): 120 s on one H100."]}